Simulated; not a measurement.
{"formula": "CuInTe2", "space_group": "I-42d", "property": "relaxed structure and ground state", "method": {"name": "LAK", "program": "VASP 6.6.1", "in_general": "The crystal is relaxed with density functional theory in VASP, a plane-wave PAW code, using LAK, a meta-GGA functional, with spin. DFT starts from a learned potential's guess (PET-MAD or PET-OMat) where that lies near the starting structure, and from the starting structure too where the guess goes far. A few collinear magnetic orders are tried wherever a moment survives, and the relaxation keeps the starting symmetry unless such an order lowers it. All this is at 0 K, for perfectly ordered crystals, without zero-point energy, spin–orbit coupling, a Hubbard U or long-range dispersion forces. VASP gives the energies, forces and stresses, and our own optimiser moves the atoms and the cell, with the stress corrected for the finite cutoff.", "caveats": ["Spin–orbit coupling, which is left out, may narrow or close this gap. In our tests on 257 tellurides, pooled over methods from PBE and r²SCAN to hybrids and G₀W₀, it took 0.2 eV off the gap in the median, and up to 0.6."]}, "structure": {"cell": {"a": 6.367, "c": 12.738}, "sites": [["Cu", "4a", 0, 0, 0], ["In", "4b", 0, 0, 0.5], ["Te", "8d", 0.2185, 0.25, 0.125]], "relaxed_in": "LAK", "starting_structure": "a measured one from the Crystallography Open Database", "before_relaxation": {"space_group": "I-42d", "cell": {"a": 6.167, "c": 12.34}, "sites": [["Cu", "4a", 0, 0, 0], ["In", "4b", 0, 0, 0.5], ["Te", "8d", 0.225, 0.25, 0.125]]}}, "values": {"volume_Å3_per_atom": 32.27, "density_g_per_cm3": 5.58, "formation_energy_eV_per_atom": -0.422, "band_gap_eV": 0.39, "least_direct_gap_eV": 0.39, "magnetic_order": "none"}, "measured": ["Measured at an unlisted temperature: a = 6.167 Å and c = 12.340 Å (Hahn et al., Zeitschrift für anorganische und allgemeine Chemie 271, 153, 1953; COD 1542207). The relaxed volume is 10.0% larger. In the measured cell, the relaxed fractional coordinates put every atom within 0.04 Å of its measured place."], "notes_on_the_results": {"notes": ["Relaxed CuInTe₂: space group I-42d, 8 atoms in the primitive cell, 32.27 Å³ per atom, 5.58 g/cm³", "Neighbours: Cu has 4 Te at 2.65 Å [CuTe₄ tetrahedron]. In has 4 Te at 2.88 Å [InTe₄ tetrahedron]. Te has 2 Cu at 2.65 Å and 2 In at 2.88 Å.", "Formation energy: −0.422 eV per atom, from fcc Cu (space group Fm-3m), tetragonal In (space group I4/mmm) and trigonal Te (space group P3_121).", "Magnetism: no moments survive from a start with parallel spins.", "Band gap (LAK): 0.39 eV, direct, at Γ. Spin–orbit coupling, which is left out, may narrow or close this gap. In our tests on 257 tellurides, pooled over methods from PBE and r²SCAN to hybrids and G₀W₀, it took 0.2 eV off the gap in the median, and up to 0.6."]}, "run_times": {"this_calculation": ["VASP, LAK single point, 3 runs (8 atoms): from 2.2 min (16 k-points, spin-polarised, light settings) to 3.2 min (128 k-points) on 4 vCPUs (AMD EPYC), summing to 8.1 min.", "The learned potential PET-OMat, finite-difference Hessian to precondition DFT's relaxation (8 atoms): 9 s on 4 vCPUs (AMD EPYC).", "VASP, LAK relaxation (8 atoms, 36 k-points, 4 steps): 7.3 min on 4 vCPUs (AMD EPYC).", "VASP, LAK single point with band energies (8 atoms, 75 k-points, bands at 67 k-points): 8.2 min on 4 vCPUs (Intel Xeon).", "Together these used 95 vCPU-minutes."]}}